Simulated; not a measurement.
{"step": "Al(Me-amd)I* → Al(Me-amd)* + I*", "abbreviations": {"Me-amd": "N,N'-dimethylacetamidinate, C4H9N2"}, "face": "NiAl(100)", "about": "Part of a network of reactions for the thermal atomic layer deposition of NiAl on itself. The slab was cut from the crystal at rev-vdW-DF2's lattice (a = 2.881 Å), and is 8.6 Å thick, with its lowest 57% of atoms held and Al outermost. In rev-vdW-DF2 its surface energy is 26% above that of the lowest face that was tried, (110), at chemical potentials midway between those of the film's equilibria with its two neighbouring solids. In rev-vdW-DF2's tests of this slab with Cl, CO and an adatom, a finer k-mesh than the energies' moved an energy of adsorption by up to 0.02 eV (1.4%), a wider cell (where the site was the same) by 0.007 eV (0.4%), and more held layers by 0.03 eV (1.9%), where the percentages are of those energies' mean size.", "method": "Plane-wave PAW DFT in our DFT code. rev-vdW-DF2 made the structures and vibrations, from starts that learned potentials proposed, and r²SCAN+rVV10, optB88-vdW and RPBE are single points on those structures. optB88-vdW is close kin to rev-vdW-DF2, so their agreement shows little, and RPBE has no dispersion, so it binds large fragments too weakly. A star marks what is adsorbed. Each fragment is alone in its cell on a clean face, where a film that grows is crowded and rough. Energies are electronic, with no zero-point energy unless they say so. The slab is Al48Ni36, with its lowest 48 atoms held, in a cell of 1.00 nm² by 25 Å, with a dipole correction. Its k-mesh is 2×2 shifted for structures and 3×3 shifted for energies, which are extrapolated from a Gaussian smearing of 0.2 eV. Each energy had a search for lower electronic states. rev-vdW-DF2's also tested for a magnet, and the other methods have spin only where it found one. Wavenumbers are with the slab held still, so by the reduced mass the stretch of a bond to one of its atoms is too low, by up to about half where that atom is much the lighter. Reactants and products are each at their lowest found, and apart, from runs that aren't among those timed here. Atoms count as bonded within 1.22 times the sum of their covalent radii plus 0.1 Å, and hollows of different stacking aren't told apart.", "search": "The learned potential PET-MAD began 18 scans and 40 guesses with the bonds half made, and refined the lowest, which it also tried at 24 other places. Another learned potential climbed from 32 copies of the lowest tops. DFT tried 4 of the lowest paths, and a lower one may exist. Moves between sites and conformers are taken to be faster than the step. One calculator jumped between all these structures, which is the likely cause of any warning on its trajectory's energy.", "known_errors": ["Against 15 barriers of small molecules on Ru, Rh, Ir and NiAl, derived from measurements (three are those of functionals that match molecular beams, one of them RPBE), the mean absolute error was 0.41 eV (46% of the mean size) in rev-vdW-DF2, 0.50 (55%) in r²SCAN+rVV10, 0.35 (39%) in optB88-vdW and 0.16 (18%) in RPBE. On average rev-vdW-DF2 put the 7 from the gas 0.56 eV (77%) too low, the 5 splittings on the surface 0.29 eV (31%) too low and the 3 recombinations 0.28 eV (22%) too high. In rev-vdW-DF2, 29 differences between them of over 0.2 eV (0.87 on average) were 58% off, and 86% had the right sign. So rev-vdW-DF2 missed our pass mark (0.2 eV and 25%, with differences under 50% off and 85% right in sign). RPBE met it. Trends between faces are barely tested. No measured case had a halogen, a precursor or a large ligand, or was on Mo or a silicide.", "In all 26 whole reactions that were checked against tabulated enthalpies (of metal halides, carbonyls and RuO₄), all four methods put the way from the gaseous precursor to the film too far uphill, by a mean 1.6 to 1.9 eV a molecule (47% to 57% of the mean size). Their spread doesn't show this error, and how it's shared among the steps is unknown.", "A random 162 steps were searched again on PET-MAD alone, about three times as hard and from another seed. In rev-vdW-DF2 its top was over 0.1 eV lower (about 14% of a typical barrier) in 24, and that much higher in 11. Only 10 of the lower ones were converged saddles that lead to the products, and those were at most 0.5 eV lower.", "As a test of the program alone, VASP made r²SCAN+rVV10 single points on the same structures for 1099 steps of smaller fragments without spin. Its barriers differed from our DFT code's by a mean 0.004 eV (0.6% of their mean size), and by at most 0.03."], "outcome": "The top is a saddle that was converged on DFT's forces, with a negative curvature along its mode. DFT relaxations from its two sides gave the structures before and after it. Those could stop at 0.05 eV/Å, so either may be a shelf and no true minimum.", "top_above_the_reactants_eV": {"r²SCAN+rVV10": 0.52, "optB88-vdW": 0.51, "RPBE": 0.72}, "reaction_energy_eV": {"rev-vdW-DF2": -0.2, "r²SCAN+rVV10": -0.21, "optB88-vdW": -0.11, "RPBE": 0.02, "range": "0.23 eV, 170% of their mean size (0.10 eV without RPBE)", "signs": "too near zero to tell"}, "rates": {"about": "By transition-state theory, at kT/h over the highest in free energy of the top and the two sides, with no tunnelling, diffusion or count of equivalent paths. Where two fragments meet, a constant is per site, and is to be multiplied by both coverages. The adsorbate's atoms vibrate harmonically on a rigid slab, with imaginary modes and those under 50 cm⁻¹ raised to that, which understates the entropy of what is loosely bound.", "°C": [200, 300, 400], "forward": {"rev-vdW-DF2_zero_point_change_to_the_top_eV": -0.03, "rev-vdW-DF2_prefactor_over_the_top_at_300_°C_per_s": "3.6e+12", "log10_rate_constant_per_s": {"rev-vdW-DF2": [8.2, 9.0, 9.6], "r²SCAN+rVV10": [7.3, 8.2, 8.9], "optB88-vdW": [7.4, 8.3, 9.0], "RPBE": [5.2, 6.5, 7.4], "range": [3.0, 2.5, 2.2], "range_without_RPBE": [0.9, 0.8, 0.7]}}, "backward": {"rev-vdW-DF2_zero_point_change_to_the_top_eV": 0.0, "rev-vdW-DF2_prefactor_over_the_top_at_300_°C_per_s": "2.6e+12", "log10_rate_constant_per_s": {"rev-vdW-DF2": [5.7, 6.9, 7.7], "r²SCAN+rVV10": [4.6, 6.0, 7.0], "optB88-vdW": [5.9, 7.0, 7.8], "RPBE": [5.1, 6.3, 7.3], "range": [1.3, 1.0, 0.8], "range_without_RPBE": [1.3, 1.0, 0.8]}}}, "in_rev-vdW-DF2": {"apart": {"Al(Me-amd)I*": "Al to 3 Al; N to 1 Al (×2); C to 1 Al", "Al(Me-amd)*": "Al to 4 Al; N to 1 Al; C to 1 Al; N to 2 Al", "I*": "I to 2 Al"}, "along_the_path": {"before": {"eV_against_the_top_on_the_structures_mesh": -0.47, "parting_Al1–I17_Å": 2.55, "bonded": "Al to 3 Al; N to 1 Al; C to 1 Al; N to 2 Al"}, "top": {"eV_against_the_top_on_the_structures_mesh": 0.0, "parting_Al1–I17_Å": 2.95, "bonded": "Al to 3 Al; N to 1 Al; C to 1 Al; N to 2 Al; I to 1 Al"}, "after": {"eV_against_the_top_on_the_structures_mesh": -0.45, "parting_Al1–I17_Å": 4.34, "bonded": "Al to 4 Al; N to 1 Al; C to 1 Al; N to 2 Al; I to 1 Al"}}, "at_the_top": {"bonds_to_the_slab_Å": {"Al1–Al(s)": [2.62, 2.65, 2.9], "N6–Al(s)": [2.0], "C7–Al(s)": [2.12], "N12–Al(s)": [2.0, 2.07], "I17–Al(s)": [3.1]}, "own_bonds_Å": {"Al1–N6": 2.0, "C2–N6": 1.48, "N6–C7": 1.52, "C7–C8": 1.53, "C7–N12": 1.53, "N12–C13": 1.49, "Al1–I17": 2.95}, "bader_charge_e": -2.49, "bader_charges_e": {"Al1": 0.61, "C2": 0.28, "N6": -1.51, "C7": -0.05, "C8": 0.01, "N12": -1.46, "C13": 0.28, "I17": -0.65}, "work_function_eV": {"clean": 4.22, "with_it": 3.73}, "largest_move_of_a_slab_atom_Å": 0.23, "wavenumbers_cm-1": "41i 39 54 127 136 155 175 191 203 216 235 256 266 302 320 326 340 366 435 516 550 674 726 746 975 980 1034 1047 1058 1100 1101 1124 1152 1352 1386 1395 1419 1423 1432 1441 1446 1458 2905 2914 2916 2958 2973 2974 2979 2999 3014", "structure_Å": "Al1 0.00 0.00 1.93; C2 -0.14 -2.85 2.87; H3 0.95 -2.81 2.88; H4 -0.51 -2.61 3.88; H5 -0.43 -3.88 2.61; N6 -0.66 -1.89 1.85; C7 -2.17 -1.84 1.74; C8 -2.82 -1.23 2.98; H9 -3.91 -1.18 2.87; H10 -2.60 -1.77 3.92; H11 -2.47 -0.19 3.11; N12 -2.74 -3.23 1.46; C13 -3.23 -3.98 2.65; H14 -4.08 -3.48 3.14; H15 -3.58 -4.97 2.31; H16 -2.44 -4.14 3.40; I17 2.77 -0.54 2.78; Al(s) -0.04 -2.13 -0.04; Al(s) -0.84 1.74 0.12; Al(s) 1.56 0.21 -0.16; Al(s) -2.47 -0.64 0.02; Al(s) -4.04 -2.96 -0.03; Al(s) -1.79 -4.37 0.01; Al(s) 3.92 -1.36 0.02"}}, "run_times": ["a search for a fragment's poses with the learned potential PET-MAD (101 atoms): 736 s on 16 vCPUs (AMD EPYC).", "a search for a step's saddles with the learned potential PET-MAD (101 atoms): 1,048 s on 16 vCPUs (AMD EPYC).", "rev-vdW-DF2 search for a saddle and its ends in our DFT code, with the learned potential PET-MAD choosing the steps, 2 runs (101 atoms): 377 to 1,216 s each on 16 vCPUs (AMD EPYC, Intel Xeon).", "rev-vdW-DF2 relaxation of a slab in our DFT code (84 atoms): 53 s on 16 vCPUs (Intel Xeon).", "rev-vdW-DF2 single point on a slab in our DFT code, with a search for lower electronic states, 3 runs (84 to 101 atoms): 25 to 516 s each on 16 vCPUs (AMD EPYC, Intel Xeon).", "r²SCAN+rVV10 single point on a slab in our DFT code, with a search for lower electronic states, 2 runs (84 to 101 atoms): 214 to 264 s each on 16 vCPUs (Intel Xeon).", "optB88-vdW single point on a slab in our DFT code, with a search for lower electronic states, 2 runs (84 to 101 atoms): 37 to 139 s each on 16 vCPUs (AMD EPYC, Intel Xeon).", "RPBE single point on a slab in our DFT code, with a search for lower electronic states, 2 runs (84 to 101 atoms): 58 to 110 s each on 16 vCPUs (Intel Xeon).", "searches for saddles and their ends with a learned potential, and not DFT (101 atoms): 28 s on one shared H100.", "rev-vdW-DF2 force constants of an adsorbate by finite differences in our DFT code, 3 runs (101 atoms): 503 to 856 s each on 16 vCPUs (Intel Xeon)."]}